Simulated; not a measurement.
{"formula": "Fe2SeS3", "space_group": "Pm", "property": "Raman spectrum", "method": {"name": "harmonic modes at Γ, from force constants, Born charges and Raman tensors by perturbation theory in r²SCAN, with Placzek's formula for a powder's areas at 532 nm and 300 K, off resonance", "program": "The DFT code, with our own scripts for the modes, their symmetries and their areas", "known_error": "In our tests on 40 insulators, half of 110 measured Raman lines were met within 1.4%, and nine in ten within 7%; the line of largest area was the one that is measured strongest in 8 of 10 crystals (whose spectra we took from memory), and no efficiency was set against a measured one."}, "notes": ["Strongest means of largest area. Widths aren't calculated, and a narrow line may stand taller.", "Only a few kinds of bond are examined in naming a mode's motion, so it may also stretch others.", "Stability away from Γ wasn't calculated."], "caution": "Some of these results are doubtful; see the notes after them.", "structure": {"cell": {"a": 4.528, "b": 3.431, "c": 5.496, "beta": 90.92}, "sites": [["Fe", "1a", 0, 0, 0], ["Fe", "1b", 0.4854, 0.5, 0.5123], ["Se", "1a", 0.7895, 0, 0.382], ["S", "1a", 0.2037, 0, 0.6358], ["S", "1b", 0.2919, 0.5, 0.1292], ["S", "1b", 0.7, 0.5, 0.8816]], "relaxed_in": "r²SCAN", "starting_structure": "a calculated one from the Open Quantum Materials Database"}, "values": {"lines_allowed_by_symmetry": 15, "strongest_line_cm-1": 307, "strongest_line_percent_of_area": 45, "strongest_line_efficiency_1e-9_per_cm_per_sr": 15000, "total_efficiency_1e-9_per_cm_per_sr": 33000, "lines": [{"frequency_cm-1": 186, "symmetry": "A″", "area_percent_of_strongest": "<1", "kinetic_energy_and_motion": "Fe 57%, Se 29%"}, {"frequency_cm-1": 222, "symmetry": "A′", "area_percent_of_strongest": 15, "kinetic_energy_and_motion": "Se 43%, Fe 37%, S 21%"}, {"frequency_cm-1": 261, "symmetry": "A″", "area_percent_of_strongest": "<1", "kinetic_energy_and_motion": "Se 38%, S 33%, Fe 29%"}, {"frequency_cm-1": 263, "symmetry": "A′", "area_percent_of_strongest": 64, "kinetic_energy_and_motion": "Se 39%, Fe 37%, S 25%"}, {"frequency_cm-1": 280, "symmetry": "A′", "area_percent_of_strongest": 2, "kinetic_energy_and_motion": "Fe 60%, S 28%"}, {"frequency_cm-1": 294, "symmetry": "A′", "area_percent_of_strongest": 4, "kinetic_energy_and_motion": "Fe 61%, Se 32%"}, {"frequency_cm-1": 307, "symmetry": "A′", "area_percent_of_strongest": 100, "kinetic_energy_and_motion": "S 78%; stretches S–S"}, {"frequency_cm-1": 314, "symmetry": "A″", "area_percent_of_strongest": 4, "kinetic_energy_and_motion": "S 100%; stretches Fe–S"}, {"frequency_cm-1": 342, "symmetry": "A′", "area_percent_of_strongest": 3, "kinetic_energy_and_motion": "S 54%, Fe 42%; stretches Fe–S"}, {"frequency_cm-1": 344, "symmetry": "A″", "area_percent_of_strongest": "<1", "kinetic_energy_and_motion": "S 78%, Fe 20%; stretches Fe–S"}, {"frequency_cm-1": 367, "symmetry": "A′", "area_percent_of_strongest": 8, "kinetic_energy_and_motion": "S 87%; stretches Fe–S"}, {"frequency_cm-1": 386, "symmetry": "A″", "area_percent_of_strongest": 4, "kinetic_energy_and_motion": "Fe 55%, S 42%; stretches Fe–S"}, {"frequency_cm-1": 388, "symmetry": "A′", "area_percent_of_strongest": 7, "kinetic_energy_and_motion": "S 76%, Fe 22%"}, {"frequency_cm-1": 394, "symmetry": "A′", "area_percent_of_strongest": 8, "kinetic_energy_and_motion": "S 66%, Fe 31%; stretches Fe–S"}, {"frequency_cm-1": 428, "symmetry": "A′", "area_percent_of_strongest": 3, "kinetic_energy_and_motion": "S 90%; stretches Fe–S"}], "optical_modes_by_where_symmetry_allows_them": {"Raman and infrared": "10A′ + 5A″"}, "mean_electronic_permittivity": 16.25}, "ground_state": {"method": "r²SCAN", "program": "dft", "energy_above_hull_meV_per_atom": 31, "magnetic_order": "none"}, "notes_on_the_results": {"notes": ["In the vibration at 307 cm⁻¹, with the largest move of an atom taken as 0.1 Å, the first-order changes of length include +0.01 to +0.04 Å for Fe–S (2.22 to 2.28 Å long, and changing most at 2.27), −0.18 Å for S–S (2.31 Å long), −0.03 Å for Se–S (2.32 Å long) and −0.05 to −0.01 Å for Fe–Se (2.32 Å long).", "For the three strongest lines, the sites with at least 15% of the kinetic energy are: S2 (39%) and S3 (30%) in the A′ line at 307 cm⁻¹; Se (39%), Fe2 (26%) and S2 (15%) in the A′ line at 263 cm⁻¹; Se (43%) and Fe1 (34%) in the A′ line at 222 cm⁻¹. An element's sites are numbered in the structure's order.", "With a least direct gap of only 1.46 eV in r²SCAN, the Raman strengths are rough, and in our test a gap of 1.2 eV gave ZnO the wrong strongest line. They grow fast as a gap narrows, so any error in the gap shows in them, and a laser of 2.33 eV that is near the real gap, or above it, gives other strengths, by resonance.", "Polar modes are given at their transverse frequencies, with only the Raman area that is scattered within about 15 cm⁻¹ of those. Their longitudinal and oblique waves scatter at other frequencies, up to 448 cm⁻¹, and are left out of the lines, the total and the shares.", "The remaining notes are on the crystal's structure and ground state.", "At its size, the gap in r²SCAN is typically 20 to 40% too narrow, by our tests, and can be under half the real one."]}, "run_times": {"this_property": ["r²SCAN DFPT Γ-point phonons, permittivity and Born charges with their ground state (6 atoms, 240 k-points, further k-points of its own for the field's response): 73 s on 16 vCPUs (Intel Xeon).", "r²SCAN DFPT Raman tensors and χ⁽²⁾ with their ground state (6 atoms, 175 k-points, 378-point k-mesh for the density and further k-points of its own for the field's response): 3.4 min on 16 vCPUs (Intel Xeon).", "Together these used 74 vCPU-minutes."]}}